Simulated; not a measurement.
{"formula": "Na4Sr3As4", "space_group": "Immm", "property": "relaxed structure and formation energy", "method": {"name": "r²SCAN+rVV10", "program": "dft"}, "notes": ["A learned potential took the relaxation's first steps, and DFT finished it. No distortion of lower symmetry was looked for, except any that an order of spins or orbitals brings, so the crystal may be unstable against one.", "The hull is built from a list of measured and predicted phases of these elements, in the same method. Most of those were relaxed by a learned potential and then loosely by DFT, which in a few left the potential's cell as it was.", "A label such as Sr1 counts that element's sites, in the structure's order.", "The formation energy is relative to bcc Na, fcc Sr (ferromagnetic in r²SCAN+rVV10, unlike the real metal; the moments lower that metal by about 8 meV per Sr atom) and grey As.", "Our list of phases has no other structure of this formula, so none was compared."], "caution": "Some of these results are doubtful; see the notes after them.", "values": {"formation_energy_eV_per_atom": -0.911, "energy_above_hull_meV_per_atom": 61, "cohesive_energy_eV_per_atom": 2.97, "band_gap_eV": 0.11, "gap_is_direct": false, "least_direct_gap_eV": 0.35, "density_g_per_cm3": 3.88, "volume_Å3_per_atom": 25.48, "magnetic_order": "none", "dimensions_of_bonding": 3, "is_polar": false, "nearest_neighbours_Å": {"As–As": 2.53, "Na–As": 2.86, "Sr–As": 3.25}, "neighbours": {"Na": "4 As (2 at 2.86, 1 at 2.90 and 1 at 2.92 Å) [NaAs₄ tetrahedron]", "Sr1": "6 As (2 at 3.25 and 4 at 3.47 Å) [SrAs₆ octahedron, angles 86 to 94°]", "Sr2": "6 As (4 at 3.31 and 2 at 3.52 Å) and 6 Na (4 at 3.38 and 2 at 3.46 Å) [2 more As at 4.01 Å]", "As1": "1 As at 2.53 Å, 2 Na at 2.92 Å and 6 Sr (4 at 3.31 and 2 at 3.47 Å)", "As2": "6 Na (4 at 2.86 and 2 at 2.90 Å) and 3 Sr (1 at 3.25 and 2 at 3.52 Å)"}, "shortest_distances_of_other_pairs_Å": {"Na–Na": 3.04, "Sr–Sr": 3.87}, "lowest_mixture_of_other_formulas": [{"formula": "Na2Sr3As4", "space_group": "P2_1/c", "share_of_atoms": 0.409, "formation_energy_eV_per_atom": -1.061, "structure_is_from": "the Materials Project"}, {"formula": "NaSrAs", "space_group": "P-62m", "share_of_atoms": 0.409, "formation_energy_eV_per_atom": -1.074, "structure_is_from": "the Materials Project"}, {"formula": "Na3As", "space_group": "P6_3/mmc", "share_of_atoms": 0.182, "formation_energy_eV_per_atom": -0.544, "structure_is_from": "the Materials Project"}], "energy_above_that_mixture_meV_per_atom": 61}, "structure": {"cell": {"a": 4.748, "b": 7.586, "c": 15.565}, "sites": [["Na", "8l", 0, 0.2997, 0.3242], ["Sr", "2a", 0, 0, 0], ["Sr", "4j", 0.5, 0, 0.3756], ["As", "4h", 0, 0.167, 0.5], ["As", "4i", 0, 0, 0.2085]], "relaxed_in": "r²SCAN+rVV10", "before_relaxation": {"source": "a calculated one from the Alexandria database", "space_group": "Immm", "cell": {"a": 4.79, "b": 7.779, "c": 15.724}, "sites": [["Na", "8l", 0, 0.3, 0.3242], ["Sr", "2a", 0, 0, 0], ["Sr", "4j", 0.5, 0, 0.3768], ["As", "4h", 0, 0.1657, 0.5], ["As", "4i", 0, 0, 0.2089]]}}, "notes_on_the_results": {"notes": ["With a gap as narrow as this crystal's, r²SCAN+rVV10 can put the wrong valley lowest, as it does in Ge.", "Through its 4 As, Na shares edges with 3 Na and 5 Sr, and corners with 10 Na (Na–As–Na 103 to 160°) and 5 Sr. Through its 6 As, Sr1 shares edges with 8 Na and 6 Sr, and corners with 4 Na and 12 Sr (Sr–As–Sr 138 to 140°). Through its 6 As, Sr2 shares faces with 3 Sr, edges with 6 Na and 4 Sr, and corners with 8 Na and 6 Sr (Sr–As–Sr 138 to 140°).", "No moments survive from a start with parallel spins.", "The band gap is indirect, from the zone-boundary point k = (0, 0, 1) to a point near k = (0, 0.5, 0). The least direct gap lies at a point near k = (0, 0.44, 0). Here k is in the reciprocal axes of the conventional cell.", "In r²SCAN+rVV10, a gap as narrow as this crystal's is often half the real one, or less."], "on_the_method": {"known_error": "On compounds with a large volume per atom in our tests, it missed measured formation enthalpies by 0.06 eV per atom and volumes by 1.7% on average. Its competing phases and elements may have used any of our builds. Put on one zero, their energies agreed within 0.13 meV per atom in nine of ten, but about one magnetic run in fifty ended in another state."}}, "run_times": {"relaxation_and_ground_state": ["The learned potential PET-MAD, first guess at the structure, which DFT may not use (11 atoms): 16 s on 4 vCPUs (AMD EPYC).", "r²SCAN+rVV10 single point, 4 runs (11 atoms): from 10 s (45 k-points, spin-polarised) to 23 s (135 k-points) on 4 vCPUs (Intel Xeon), summing to 60 s.", "r²SCAN+rVV10 relaxation (11 atoms, 64 k-points, 5 steps): 28 s on 16 vCPUs (Intel Xeon).", "r²SCAN+rVV10 single point with band energies (11 atoms, 80 k-points, bands at 98 k-points): 17 s on 16 vCPUs (Intel Xeon).", "r²SCAN+rVV10 single point with band energies (11 atoms, 80 k-points, bands at 13 k-points): 11 s on 4 vCPUs (Intel Xeon).", "Together these used 18 vCPU-minutes."]}}